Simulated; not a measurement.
{"formula": "Rh2CoGa", "space_group": "P4/mmm", "property": "electric field gradients and quadrupole couplings", "method": {"name": "r²SCAN", "program": "dft", "known_error": "In our tests on 74 crystals, none a known magnet or with a U, 83 quadrupole couplings lay typically 10% from the measured ones, but small ones can be far off, and in four salts with nearly degenerate d orbitals Fe's Mössbauer splittings were mostly 1.6 to 3 times too large."}, "notes": ["The gradients are for atoms at rest. Vzz is the tensor's principal value of largest size. A coupling is the size of eQVzz/h, for the isotope's tabulated quadrupole moment Q (Stone, IAEA, INDC(NDS)-0833, 2021).", "The gradients are those of the magnetic state, whose order, uneven filling of the orbitals or slight distortion can give a site a gradient or an asymmetry that the structure's symmetry forbids. Where it makes a site's atoms differ, the largest is given. An NQR line leaves out the hyperfine field of that order, which would split it.", "The remaining notes are on the crystal's structure and ground state.", "r²SCAN puts the magnetic metals Cr, Fe and Co too low in energy beside many of their compounds, so one that has been made can seem unstable, most of all where that element is among its competing phases.", "r²SCAN can give a metal moments that are too large, or that the real one lacks, and can choose the wrong order."], "caution": "Some of these results are doubtful; see the notes after them.", "values": {"sites": {"Rh": {"Vzz_1e21_V_per_m2": -0.77, "asymmetry": 0.07}, "Co": {"Vzz_1e21_V_per_m2": -0.74, "asymmetry": 0.0, "isotope": "59Co", "quadrupole_coupling_size_MHz": 7.48, "highest_NQR_line_MHz": 1.6}, "Ga": {"Vzz_1e21_V_per_m2": 2.1, "asymmetry": 0.0, "Vzz_axis": "along c", "isotope": "69Ga", "quadrupole_coupling_size_MHz": 8.69, "highest_NQR_line_MHz": 4.35}}}, "structure": {"cell": {"a": 4.214, "c": 2.992}, "sites": [["Rh", "2e", 0, 0.5, 0.5], ["Co", "1a", 0, 0, 0], ["Ga", "1c", 0.5, 0.5, 0]], "relaxed_in": "r²SCAN", "starting_structure": "a calculated one from the Alexandria database"}, "ground_state": {"method": "r²SCAN", "program": "dft", "energy_above_hull_meV_per_atom": 5, "magnetic_order": "ferromagnetic"}, "notes_on_the_results": {"notes": ["By Löwdin's projections, Ga's p orbital along the axis of Vzz holds 0.71 electrons, and the two across it 0.84 each on average. These counts move charge from anions to cations, so they compare only between sites with like neighbours, and to about 0.03 electron. In our tests an imbalance of under 0.2 electron followed the gradient poorly.", "At Rh and Co, a coarser mesh of k-points may change the gradient by up to a quarter, or by 0.04 × 10²¹ V/m² where it is small."]}, "run_times": {"this_property": ["r²SCAN single point with electric field gradients, 2 runs (4 atoms, spin-polarised): 43 s (7,200 k-points) and 96 s (18,772 k-points) on 16 vCPUs (AMD EPYC).", "r²SCAN single point (4 atoms, 3,872 k-points, spin-polarised): 1.9 min on 4 vCPUs (AMD EPYC).", "Together these used 44 vCPU-minutes."]}}